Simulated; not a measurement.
{"formula": "Fe2NbGa", "space_group": "P4/mmm", "property": "altermagnetism and spin splitting", "method": {"name": "r²SCAN", "program": "dft", "known_error": "Its classing of a given order agreed with a second analysis for all 137 antiferromagnets in our tests, so it is as sure as the calculated order and structure."}, "notes": ["The remaining notes are on the crystal's structure and ground state.", "r²SCAN puts the magnetic metals Cr, Fe and Co too low in energy beside many of their compounds, so one that has been made can seem unstable, most of all where that element is among its competing phases.", "r²SCAN can give a metal moments that are too large, or that the real one lacks, and can choose the wrong order."], "caution": "The crystal's structure or ground state is in some doubt; see the notes after the results.", "structure": {"cell": {"a": 4.15, "c": 3.168}, "sites": [["Fe", "2e", 0, 0.5, 0.5], ["Nb", "1a", 0, 0, 0], ["Ga", "1c", 0.5, 0.5, 0]], "relaxed_in": "r²SCAN", "starting_structure": "a calculated one from the Open Quantum Materials Database"}, "values": {"is_altermagnet": false, "largest_spin_moment_within_a_sphere_μB": 2.3, "best_other_order_less_best_altermagnet_meV_per_magnetic_atom": -109}, "ground_state": {"method": "r²SCAN", "program": "dft", "energy_above_hull_meV_per_atom": 131, "magnetic_order": "antiferromagnetic"}, "notes_on_the_results": {"notes": ["In the calculated order, spins are parallel out to 2.93 Å, and opposed in all of the Fe–Fe pairs at 3.17 Å and in none at 4.15 Å. The real crystal's pattern can be another.", "It isn't an altermagnet, since a translation takes one spin's atoms to the other's, which makes the two spins' bands the same at every k-point. Of the orders that were searched, the best altermagnet lies 109 meV per Fe higher. That compares the best order of each sort on the structure and k-points of the search's rougher runs, and so leaves out what each gains by relaxing.", "The remaining notes are on the crystal's structure and ground state.", "Another structure of this formula, one from the Materials Project in space group Fm-3m, lies 40 meV per atom below the crystal."]}}